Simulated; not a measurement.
{"formula": "CsKCuCl4", "space_group": "P2_1/m", "property": "refractive index and optical absorption", "method": {"name": "r²SCAN+rVV10 by independent particles, moved to HSE06's gap, without excitons, local fields, phonons or spin–orbit coupling", "program": "dft", "known_error": "We have no test on magnets, and in our tests on 54 other crystals with direct gaps over 1.2 eV, it missed the refractive index measured below the gap by 3% on average."}, "notes": ["The onsets share the error of HSE06's gap. In our tests on 44 magnetic insulators of 3d metals, HSE06 missed the measured gap, mostly an edge of absorption, by 0.7 eV on average, and was usually too wide.", "The remaining notes are on the crystal's structure and ground state.", "Without a U, the gap in r²SCAN+rVV10 of a compound with moments on an open d shell can be several times too narrow.", "r²SCAN+rVV10 can choose the wrong magnetic order, or give one to a crystal that really has none."], "caution": "Some of these results are doubtful; see the notes after them.", "structure": {"cell": {"a": 6.028, "b": 7.289, "c": 9.305, "beta": 100.42}, "sites": [["Cs", "2e", 0.2443, 0.25, 0.4081], ["K", "2e", 0.6719, 0.25, 0.9604], ["Cu", "2e", 0.1266, 0.25, 0.7905], ["Cl", "2e", 0.1935, 0.25, 0.0358], ["Cl", "2e", 0.799, 0.25, 0.6355], ["Cl", "4f", 0.2783, 0.518, 0.7467]], "relaxed_in": "r²SCAN+rVV10", "starting_structure": "a calculated one from the Alexandria database"}, "values": {"refractive_index_at_long_wavelengths": 1.7, "electronic_permittivity": 2.89, "refractive_index_at_589_nm": 1.78, "refractive_index_at_589_nm_by_polarisation": {"at 32° from a": 1.69, "at 42° from c": 1.77, "along b": 1.87}, "birefringence_at_long_wavelengths": 0.09, "birefringence_at_589_nm": 0.18, "abbe_number": null, "onset_of_direct_absorption_at_1_per_μm_eV": 2.47, "onset_above_band_gap_eV": 0.01, "onset_of_direct_absorption_at_10_per_μm_eV": 2.54, "direct_absorption_at_589_nm_per_μm": 0, "efficiency_of_an_ideal_solar_cell_0.5_μm_thick_by_direct_absorption_percent": 11.4}, "ground_state": {"method": "r²SCAN+rVV10", "program": "dft", "energy_above_hull_meV_per_atom": 33, "magnetic_order": "antiferromagnetic", "kind_of_order_is_decided_in_this_method": false}, "notes_on_the_results": {"notes": ["Every transition is moved up by 1.77 eV, which makes the least direct gap 2.47 eV, as in HSE06. That is also its band gap, to within 0.02 eV.", "The transition across r²SCAN+rVV10's least direct gap is weak: its Kane energy 2|p|²/m is 0.02 eV, as a mean over polarisations. That is summed over the 2 transitions within about 0.03 eV of the lowest. No transition at that point up to 3.0 eV higher has a mean Kane energy of 1 eV. But absorption is strong just above that gap, so the transition across the least direct gap doesn't describe the edge.", "Some polarisation reaches 1 per μm at 2.47 eV, and at 2.96 eV all of them do, a spread of 0.50 eV. The first polarisation lies at 3° from b and the last at 17° from b, 19° apart. In between, the strongest absorption falls back to 0.64 per μm, at 2.71 eV.", "Up to 9 eV, the mean ε₂, smoothed by 0.1 eV, has 7 peaks, of which the lowest in energy and the most prominent are 0.72 at 2.6 eV, 0.87 at 3.9 eV, 1.4 at 5.6 eV and 0.94 at 6.4 eV.", "The mean index rises by 0.1912 from 656 to 486 nm, for an Abbe number of 4.1, which doesn't count, since the crystal absorbs at or near those wavelengths.", "Sunlight (AM1.5G) offers 6.8 mA/cm² above the band gap of 2.45 eV, of which a film 500 nm thick on a mirror, with no reflection at its front, absorbs 5.8. With only the radiative loss of a perfect absorber with that gap, a film's efficiency would be 11.4%. That is as uncertain as the absorption near the edge.", "The shift exceeds the gap that it corrects, so the strength of the absorption near the edge is uncertain. Where that absorption is strong, the index is uncertain too, even at long wavelengths. In a magnet one shift for all transitions is crude, and those within an ion's own shell, which colour many such crystals, are missing.", "The remaining notes are on the crystal's structure and ground state.", "The magnetic order is undecided, since the lowest states are too close to rank with confidence.", "The gap depends on the order: in r²SCAN+rVV10 and on the same k-points, another state, with a net moment of 1.0 μB per formula unit, has a gap that is 0.22 eV narrower."]}, "run_times": {"this_property": ["HSE06 single point with band energies (28 atoms, 8 k-points, bands at 5 k-points, spin-polarised): 84 s on 32 vCPUs (Intel Xeon).", "r²SCAN+rVV10 single point with independent-particle optics (28 atoms, 48 k-points, 24-point k-mesh for the optics, 272 bands, k·p interpolation between the k-points, spin-polarised): 3.3 min on 16 vCPUs (Intel Xeon).", "r²SCAN+rVV10 single point with independent-particle optics (28 atoms, 48 k-points, 1 k-point for the optics, 44 empty bands, spin-polarised): 1.9 min on 16 vCPUs (Intel Xeon).", "Together these used 2.1 vCPU-hours."]}}